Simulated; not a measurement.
{"formula": "BaRh6Si4", "space_group": "P-6m2", "property": "electric field gradients and quadrupole couplings", "method": {"name": "r²SCAN", "program": "dft", "known_error": "In our tests on 74 crystals, 83 quadrupole couplings of various elements lay typically 10% from the measured ones, and within 25% four times in five, though small ones can be far off."}, "notes": ["The gradients are for atoms at rest. Vzz is the tensor's principal value of largest size. A coupling is the size of eQVzz/h, for the isotope's tabulated quadrupole moment Q (Stone, IAEA, INDC(NDS)-0833, 2021). A site's number counts its element's sites in the structure's order."], "caution": "Some of these results are doubtful; see the notes after them.", "structure": {"cell": {"a": 7.102, "c": 3.801}, "sites": [["Ba", "1a", 0, 0, 0], ["Rh", "3j", 0.5333, 0.4667, 0], ["Rh", "3k", 0.203, 0.797, 0.5], ["Si", "1c", "1/3", "2/3", 0], ["Si", "3k", 0.7924, 0.2076, 0.5]], "relaxed_in": "r²SCAN", "starting_structure": "a calculated one from the Open Quantum Materials Database"}, "values": {"sites": {"Ba": {"Vzz_1e21_V_per_m2": 1.5, "asymmetry": 0.0, "Vzz_axis": "along c", "isotope": "137Ba", "quadrupole_coupling_size_MHz": 8.53, "highest_NQR_line_MHz": 4.27}, "Rh1": {"Vzz_1e21_V_per_m2": -1.98, "asymmetry": 1.0}, "Rh2": {"Vzz_1e21_V_per_m2": -5.36, "asymmetry": 0.78}, "Si1": {"Vzz_1e21_V_per_m2": 0.76, "asymmetry": 0.0}, "Si2": {"Vzz_1e21_V_per_m2": 2.95, "asymmetry": 0.06}}}, "ground_state": {"method": "r²SCAN", "program": "dft", "energy_above_hull_meV_per_atom": 35, "magnetic_order": "none"}, "notes_on_the_results": {"notes": ["At Rh1, Rh2, Si1 and Si2, a coarser mesh of k-points may change the gradient by up to a quarter, or by 0.04 × 10²¹ V/m² where it is small.", "Where the asymmetry is near 1, Vzz's sign and axis say little."]}, "run_times": {"this_property": ["r²SCAN single point with electric field gradients, 2 runs (11 atoms): 20 s (637 k-points) and 34 s (1,377 k-points) on 4 vCPUs (AMD EPYC)."]}}